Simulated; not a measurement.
{"material": "amorphous SiO₂/largely crystalline HfO₂ with an oxide layer of B, at 10.9×10¹⁴ cations/cm²", "family": "thinner and thicker dipole layers between amorphous silica and largely crystalline hafnia", "design": {"dopant": "B", "codopant": null, "share": 50, "cations": 12}, "added_cations_1e14_per_cm2": {"B": 10.88}, "method": "Learned potentials made this structure. NEP89 quenched the two films, and PET-MAD relaxed them, and then, with every mass set to 25 u, melted the middle of the stack at 5000 K, held it at 3200 K for 4.5 ps, cooled it to 1400 K in 9 ps and then to 100 K, and relaxed it. r²SCAN at 500 eV (PAW, Γ point, dipole correction) then relaxed it for up to 12 steps, towards 0.12 eV/Å. Atoms tagged 0 stayed where the potentials put them, and those tagged 2 moved as one body. The undoped stacks' and crystalline oxides' values were calculated beforehand in the DFT code, with the same PAW files. A threshold shift is the vacuum step of a blank, which is the same stack with a layer of HfO₂, less this stack's. The blank's layer has as many cations as this one. What HSE06 adds to the blank is taken from a blank with eight. No cell was tested for whether bonds still join the silica to the hafnia.", "check_against_measurements": "At this dose the method failed its check. With La, Al and Y, mean shifts from the blank were 0.37 V off, where predicting no shift gives 0.29, though the three came out in the measured order. From the stack with no layer, which wasn't the check's zero, they were 0.20 V off. The measured values were interpolated or scaled from other doses, and the other elements and quantities are unchecked at this one. No measured shift was compared for B.", "limits": "There is no silicon channel, gate metal or fixed charge, and the layer was put at the interface by hand. The potentials have no explicit long-range electrostatics. PET-MAD's energies favour large dipoles more than r²SCAN's do, so it probably exaggerates differences between layers. The slab's free faces can set its gap. The melt's height is fixed by an assumed volume for each oxide, which the added thickness mostly repeats.", "note": "This is one small glass. Its step scatters from glass to glass by 0.6 to 1.2 V, depending on the layer, so only the mean of many is a prediction. A state's shares are as the DFT code divides it among the atoms, and another division would give other shares.", "zero_of_the_shifts": "The blank only adds HfO₂ to HfO₂, which should shift nothing, yet its vacuum step lies 0.41 ± 0.05 V from that of the stack with no layer, for an unknown cause. So the zero of these shifts is unsure by about that much, and those from the blank were mostly more negative than the measured ones. This layer's mean shift is negative from the blank and positive from the stack with no layer, so the calculation doesn't show which way it moves a threshold.", "threshold_shift_of_all_cells_V": {"mean": -0.184, "standard_error": 0.105, "cells": 127, "mean_from_the_stack_with_no_layer": 0.22}, "r2SCAN": {"vacuum_step_hafnia_less_silica_eV": -1.083, "slab_gap_eV": 4.465, "highest_filled_state_shares": {"O": 0.95, "Si": 0.0, "Hf": 0.04, "B": 0.01}, "lowest_empty_state_shares": {"O": 0.4, "Si": 0.0, "Hf": 0.6, "B": 0.0}, "threshold_shift_V": -0.169, "largest_force_left_eV_per_angstrom": 0.08, "dopants": {"B": {"effective_coordination_number": 2.98, "oxygen_bond_angstrom": 1.369, "share_of_its_oxygens_on_Si": 0.2, "share_of_its_oxygens_on_Hf": 0.63}}, "Si_O_Si_bridges": 45, "oxygens_on_one_Si": 6, "O_O_bonds": 0}, "structure_from_the_learned_potentials": {"cell_angstrom": [10.5, 10.5, 30.0], "elements": "O O O O Si O O Si Si Si O O Si O O O O Si Si O O O O O Si Si O Si O O O O O Si Si Si O Si Si Si Si O O O O O O Si O O O O O O O O O O Si Si Si O O Si O O Si O O O Si O O O Hf O O Hf O O O Hf O O Hf O Hf Hf O O O O Hf Hf Hf O O O Hf Hf O O O O O O O Hf Hf Hf Hf O O Hf Hf O O O O Hf O O Hf Hf O Hf O Hf O O O Hf O O O O O O Hf O O O O O O B B O O O O B O B B O B O O B O B O O O O B B B O O B O O", "tags": "010010111110011101101110100110101000000001110010011010100001000001101110212112121222212221121112211222222211111112221111121121121212121222221211111111111111111111111111111111", "positions_angstrom": [[6.782, 2.084, 7.593], [9.642, 8.163, 10.805], [2.41, 1.189, 8.39], [6.141, 0.869, 5.354], [1.605, 6.314, 13.159], [6.708, 7.78, 6.622], [5.459, 7.259, 12.403], [10.338, 0.975, 11.612], [10.326, 5.298, 9.86], [6.477, 8.429, 11.921], [2.532, 3.136, 12.034], [4.824, 8.987, 5.474], [7.979, 6.825, 7.04], [4.984, 2.037, 12.062], [4.59, 6.083, 10.149], [0.761, 6.472, 10.517], [10.348, 5.186, 8.275], [2.387, 0.339, 9.798], [8.473, 7.359, 9.965], [9.706, 1.882, 7.996], [1.258, 0.735, 10.878], [7.719, 8.626, 12.944], [8.8, 5.771, 10.276], [5.014, 4.557, 7.79], [5.196, 0.708, 11.156], [10.426, 5.354, 6.66], [1.465, 5.712, 6.208], [0.978, 3.583, 11.991], [2.155, 9.29, 9.401], [2.702, 5.34, 8.486], [0.389, 3.937, 10.512], [10.083, 3.88, 6.103], [0.025, 2.357, 12.46], [9.359, 0.531, 8.83], [7.016, 2.098, 5.98], [4.957, 0.007, 6.082], [5.346, 5.989, 5.532], [6.513, 0.741, 8.45], [1.21, 9.049, 8.114], [5.143, 7.518, 6.142], [9.977, 2.309, 6.449], [7.06, 7.918, 10.491], [9.807, 10.372, 12.658], [0.853, 4.88, 12.953], [9.336, 6.486, 6.164], [7.905, 10.429, 8.469], [3.766, 0.4, 10.543], [2.366, 6.455, 7.359], [0.948, 1.643, 6.114], [5.717, 9.844, 11.822], [6.168, 1.138, 9.953], [7.331, 5.355, 7.229], [10.261, 7.947, 16.309], [8.602, 1.874, 5.64], [4.072, 3.549, 10.01], [1.222, 7.476, 7.904], [6.362, 3.542, 5.58], [3.753, 7.246, 7.005], [2.174, 0.802, 6.794], [4.46, 6.146, 11.787], [5.979, 4.816, 6.51], [10.334, 9.829, 8.389], [5.356, 10.391, 7.679], [4.13, 4.898, 9.107], [1.809, 9.721, 6.766], [2.968, 6.479, 12.312], [4.093, 3.318, 11.63], [3.577, 0.885, 5.974], [9.292, 0.982, 10.379], [4.761, 4.632, 12.318], [8.526, 9.915, 13.53], [8.545, 7.534, 8.36], [7.632, 5.599, 22.82], [9.491, 3.669, 20.28], [2.38, 6.718, 23.117], [2.505, 7.005, 20.852], [7.416, 6.76, 18.816], [9.382, 1.466, 23.118], [9.257, 9.383, 20.588], [7.63, 8.125, 22.628], [2.564, 4.418, 15.892], [4.13, 4.134, 24.217], [4.122, 2.878, 22.634], [5.881, 8.091, 24.58], [2.38, 1.469, 23.118], [8.053, 5.607, 14.983], [5.883, 6.716, 23.112], [4.13, 9.383, 24.215], [2.383, 5.284, 24.646], [8.241, 4.495, 17.612], [0.711, 2.163, 18.265], [0.628, 8.124, 22.63], [7.626, 8.017, 20.452], [1.544, 8.647, 16.841], [3.909, 3.08, 20.446], [5.884, 5.282, 24.64], [0.629, 2.875, 22.636], [4.266, 4.971, 19.222], [6.135, 8.139, 17.417], [5.882, 1.467, 23.116], [9.382, 2.839, 24.588], [2.378, 8.091, 24.586], [5.881, 0.031, 24.643], [2.382, 0.033, 24.644], [4.13, 0.352, 22.824], [7.63, 2.875, 22.632], [4.548, 1.38, 16.593], [9.078, 5.355, 19.326], [7.571, 2.593, 20.52], [0.734, 2.51, 20.192], [4.375, 8.476, 20.561], [7.003, 4.363, 19.894], [0.533, 0.212, 19.984], [0.631, 9.38, 24.215], [7.632, 9.379, 24.213], [9.382, 0.029, 24.645], [6.225, 6.239, 16.49], [2.814, 9.647, 20.751], [5.722, 2.13, 21.062], [8.852, 4.005, 15.831], [9.155, 6.734, 20.885], [7.632, 0.35, 22.826], [2.291, 5.926, 19.094], [6.044, 5.009, 18.288], [9.38, 8.088, 24.583], [1.126, 8.792, 20.572], [2.463, 1.795, 21.016], [7.633, 4.133, 24.213], [4.152, 2.158, 18.742], [9.38, 5.282, 24.642], [2.052, 4.099, 20.08], [0.632, 4.131, 24.219], [5.892, 7.12, 21.05], [5.88, 2.842, 24.584], [5.27, 9.128, 16.028], [0.632, 0.348, 22.825], [0.633, 5.597, 22.826], [2.38, 2.842, 24.59], [9.383, 6.716, 23.113], [4.122, 8.127, 22.63], [6.046, 9.781, 20.442], [4.13, 5.601, 22.825], [9.306, 1.327, 20.966], [4.616, 7.879, 18.646], [4.353, 0.23, 14.593], [2.31, 5.783, 15.875], [4.804, 2.312, 17.56], [1.239, 0.07, 17.166], [7.892, 7.754, 16.03], [2.463, 6.515, 17.014], [7.251, 1.092, 19.214], [6.802, 10.357, 19.4], [1.475, 8.069, 18.775], [1.238, 1.432, 17.221], [7.2, 1.683, 14.461], [5.684, 3.34, 17.353], [7.41, 6.462, 15.771], [7.29, 9.326, 18.583], [2.965, 8.998, 15.524], [1.532, 3.504, 15.973], [8.236, 2.395, 14.964], [0.183, 7.428, 11.325], [0.268, 3.984, 15.824], [7.439, 0.598, 13.664], [0.378, 5.61, 18.702], [0.592, 7.504, 12.634], [9.772, 0.121, 20.454], [9.144, 8.393, 15.75], [4.15, 9.607, 15.375], [5.926, 2.042, 14.78], [1.781, 2.179, 16.18], [4.943, 1.247, 15.29], [9.102, 9.5, 14.981], [1.902, 6.462, 14.746]]}, "structure_after_r2SCAN": {"cell_angstrom": [10.5, 10.5, 30.0], "elements": "O O O O Si O O Si Si Si O O Si O O O O Si Si O O O O O Si Si O Si O O O O O Si Si Si O Si Si Si Si O O O O O O Si O O O O O O O O O O Si Si Si O O Si O O Si O O O Si O O O Hf O O Hf O O O Hf O O Hf O Hf Hf O O O O Hf Hf Hf O O O Hf Hf O O O O O O O Hf Hf Hf Hf O O Hf Hf O O O O Hf O O Hf Hf O Hf O Hf O O O Hf O O O O O O Hf O O O O O O B B O O O O B O B B O B O O B O B O O O O B B B O O B O O", "tags": "010010111110011101101110100110101000000001110010011010100001000001101110212112121222212221121112211222222211111112221111121121121212121222221211111111111111111111111111111111", "positions_angstrom": [[6.782, 2.084, 7.593], [9.748, 8.195, 10.755], [2.41, 1.189, 8.39], [6.141, 0.869, 5.354], [1.691, 6.362, 13.149], [6.708, 7.78, 6.622], [5.576, 7.232, 12.396], [10.382, 1.01, 11.61], [10.387, 5.314, 9.86], [6.547, 8.456, 11.95], [2.585, 3.163, 12.074], [4.824, 8.987, 5.474], [7.979, 6.825, 7.04], [4.998, 2.025, 12.056], [4.625, 6.082, 10.137], [0.845, 6.484, 10.485], [10.348, 5.186, 8.275], [2.406, 0.337, 9.797], [8.548, 7.386, 9.969], [9.706, 1.882, 7.996], [1.307, 0.753, 10.894], [7.756, 8.729, 12.993], [8.875, 5.806, 10.305], [5.014, 4.557, 7.79], [5.213, 0.697, 11.157], [10.426, 5.354, 6.66], [1.465, 5.712, 6.208], [1.036, 3.62, 11.999], [2.154, 9.291, 9.399], [2.702, 5.34, 8.486], [0.471, 3.961, 10.507], [10.083, 3.88, 6.103], [0.068, 2.398, 12.448], [9.359, 0.531, 8.83], [7.016, 2.098, 5.98], [4.957, 0.007, 6.082], [5.346, 5.989, 5.532], [6.513, 0.741, 8.45], [1.21, 9.049, 8.114], [5.143, 7.518, 6.142], [9.977, 2.309, 6.449], [7.162, 7.974, 10.528], [9.852, 10.415, 12.661], [0.922, 4.933, 12.943], [9.336, 6.486, 6.164], [7.905, 10.429, 8.469], [3.8, 0.377, 10.515], [2.366, 6.455, 7.359], [0.948, 1.643, 6.114], [5.726, 9.836, 11.836], [6.189, 1.132, 9.959], [7.331, 5.355, 7.229], [10.327, 8.117, 16.309], [8.602, 1.874, 5.64], [4.071, 3.552, 10.011], [1.222, 7.476, 7.904], [6.362, 3.542, 5.58], [3.753, 7.246, 7.005], [2.174, 0.802, 6.794], [4.548, 6.142, 11.78], [5.979, 4.816, 6.51], [10.334, 9.829, 8.389], [5.356, 10.391, 7.679], [4.13, 4.898, 9.107], [1.809, 9.721, 6.766], [3.069, 6.49, 12.322], [4.134, 3.322, 11.632], [3.577, 0.885, 5.974], [9.332, 0.992, 10.377], [4.846, 4.625, 12.295], [8.56, 10.035, 13.551], [8.545, 7.534, 8.36], [7.764, 5.807, 22.841], [9.615, 3.854, 20.282], [2.512, 6.926, 23.138], [2.617, 7.192, 20.871], [7.525, 6.948, 18.825], [9.514, 1.674, 23.139], [9.372, 9.576, 20.601], [7.762, 8.333, 22.649], [2.612, 4.556, 15.948], [4.262, 4.342, 24.238], [4.254, 3.086, 22.655], [6.013, 8.299, 24.601], [2.512, 1.677, 23.139], [8.078, 5.741, 14.975], [6.014, 6.925, 23.133], [4.262, 9.591, 24.236], [2.515, 5.492, 24.668], [8.359, 4.677, 17.614], [0.842, 2.34, 18.272], [0.759, 8.332, 22.652], [7.752, 8.206, 20.462], [1.608, 8.809, 16.851], [4.036, 3.266, 20.469], [6.016, 5.49, 24.661], [0.76, 3.083, 22.657], [4.382, 5.143, 19.249], [6.232, 8.316, 17.439], [6.014, 1.675, 23.138], [9.513, 3.047, 24.609], [2.51, 8.299, 24.607], [6.012, 0.239, 24.664], [2.514, 0.241, 24.665], [4.262, 0.56, 22.846], [7.762, 3.083, 22.654], [4.644, 1.545, 16.618], [9.195, 5.539, 19.337], [7.698, 2.78, 20.536], [0.86, 2.698, 20.197], [4.501, 8.682, 20.585], [7.13, 4.544, 19.895], [0.66, 0.407, 20.017], [0.762, 9.588, 24.236], [7.763, 9.587, 24.234], [9.514, 0.238, 24.666], [6.295, 6.4, 16.517], [2.927, 9.831, 20.792], [5.855, 2.315, 21.084], [8.902, 4.158, 15.83], [9.274, 6.925, 20.896], [7.763, 0.558, 22.847], [2.408, 6.108, 19.114], [6.145, 5.184, 18.306], [9.512, 8.296, 24.604], [1.245, 8.982, 20.592], [2.588, 2.006, 21.039], [7.764, 4.341, 24.234], [4.284, 2.331, 18.772], [9.512, 5.49, 24.663], [2.174, 4.285, 20.079], [0.763, 4.339, 24.241], [6.018, 7.331, 21.068], [6.012, 3.05, 24.606], [5.343, 9.269, 16.04], [0.763, 0.556, 22.846], [0.765, 5.805, 22.848], [2.512, 3.05, 24.611], [9.515, 6.924, 23.134], [4.254, 8.335, 22.652], [6.163, 9.981, 20.439], [4.262, 5.809, 22.846], [9.424, 1.514, 20.995], [4.73, 8.038, 18.678], [4.429, 0.385, 14.622], [2.369, 5.921, 15.89], [4.925, 2.478, 17.584], [1.292, 0.222, 17.178], [7.963, 7.895, 16.026], [2.537, 6.679, 17.009], [7.384, 1.285, 19.222], [6.926, 10.55, 19.399], [1.59, 8.259, 18.792], [1.314, 1.587, 17.216], [7.272, 1.828, 14.456], [5.808, 3.505, 17.376], [7.465, 6.61, 15.779], [7.395, 9.518, 18.574], [3.033, 9.153, 15.538], [1.575, 3.648, 15.967], [8.309, 2.531, 14.969], [0.284, 7.458, 11.282], [0.318, 4.143, 15.795], [7.503, 0.751, 13.636], [0.493, 5.794, 18.722], [0.703, 7.552, 12.583], [9.897, 0.312, 20.481], [9.197, 8.554, 15.762], [4.223, 9.755, 15.394], [6.001, 2.197, 14.784], [1.806, 2.313, 16.14], [5.026, 1.402, 15.311], [9.125, 9.682, 15.022], [1.961, 6.557, 14.734]]}, "run_times": ["melt and quench of 2 cells with the learned potential PET-MAD, 64 runs (174 atoms): 2,327 to 4,877 s each on 4 vCPUs (AMD EPYC, Intel Xeon).", "r²SCAN relaxation, 128 runs (174 atoms): 106 to 581 s each on 16 vCPUs (AMD EPYC, Intel Xeon).", "HSE06 single point, 4 runs (174 atoms): 406 to 969 s each on 16 vCPUs (AMD EPYC, Intel Xeon)."]}